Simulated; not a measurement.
{"material": "amorphous Y₀.₈Sr₀.₂O₁.₀₂N₀.₂₅ on GaN", "family": "amorphous insulators on GaN and silicon carbide", "design": {"channel": "GaN", "host": "Y", "guest": "Sr", "share": 0.2, "nitrogen": 0.2}, "what": "one periodic stack of amorphous Y₀.₈Sr₀.₂O₁.₀₂N₀.₂₅ and GaN(0001), with two interfaces", "formula": "Ga120Sr9Y37H18N133O54", "method": "Quenched from the melt with the learned potential PET-MAD, and partly relaxed in r²SCAN with the channel's inner planes held. The barriers use this stack's line-up, HSE06 edges for the channel, and dielectric-dependent PBE0 edges for the vibrating glass. The channel is two mirrored halves, whose backs are capped with hydrogen and face each other across a gap.", "check_against_measurements": {"summary": "Barriers for holes were compared with 18 photoemission values from three groups, mostly of simple oxides on GaN. A change of insulator within one group's values was 0.63 eV off, against 1.03 eV for predicting no change, but among the metal oxides alone it was hardly better than predicting no change. Barriers for electrons failed the same check (1.6 eV off, no better than no change), and oxynitrides, the interface's own dipole and the other properties are unchecked.", "properties": {"barrier for holes": {"bar": "missed, with an error in a change of 0.63 eV, where 0.5 was allowed and predicting no change gives 1.03", "least_change_taken_as_resolved": "0.65 eV"}}, "failed": {"barrier for electrons": "an error in a change of 1.63 eV, against a bar of 0.50 and 1.60 for predicting no change"}}, "known_limit": "Against 12 measured cases on GaN and SiC, ten of this method's conduction edges were within about 0.8 eV, as often high as low. MgO's was about 3 eV too low, and that of an oxide of Al and Ti 1.5 eV too high. So a change in the barrier for electrons between insulators was no better than predicting none.", "caveats": ["By our own rule, a cell is partly crystallised if its cations' strongest Bragg peak is over half a perfect crystal's. Glassy ones have 0.15 to 0.4 of it, and some lie between.", "The hybrid's gaps of these glasses can miss those of real films by about 2 eV either way. Silica's is 9.9 eV against a measured 8.9 (Afanas'ev and Stesmans, 2000), and MgO's barriers on GaN are 2.3 eV for holes and 0.1 for electrons, against a measured 1.2 and 2.8 (Supardan and colleagues, 2019)."], "quench_ps": 13.8, "partly_crystallised": false, "strongest_bragg_peak_of_the_cations": 0.476, "barriers_ev": {"electrons": 0.936, "holes": -0.495}, "r2scan_gap_at_one_k_point_ev": 1.327, "largest_force_left_ev_angstrom": 0.359, "structure_from_learned_potential": {"lattice_angstrom": [[9.567, 5.524, 0.0], [-9.567, 5.524, 0.0], [0.0, 0.0, 48.506]], "sites_fractional": [["Ga", 0.0052, 0.5065, 0.568], ["Ga", 0.163, 0.8237, 0.5799], ["Ga", 0.0177, 0.004, 0.5802], ["Ga", 0.1694, 0.3409, 0.5794], ["Ga", 0.3557, 0.6692, 0.582], ["Ga", 0.3315, 0.1675, 0.5707], ["Ga", 0.4994, 0.495, 0.5822], ["Ga", 0.6755, 0.8526, 0.5779], ["Ga", 0.4961, 0.0018, 0.5794], ["Ga", 0.6767, 0.3329, 0.58], ["Ga", 0.8288, 0.6782, 0.5823], ["Ga", 0.8417, 0.1666, 0.5778], ["N", 0.1813, 0.6679, 0.5652], ["N", 0.3274, 0.9961, 0.5654], ["N", 0.1706, 0.1774, 0.5637], ["N", 0.339, 0.4992, 0.566], ["N", 0.503, 0.8414, 0.565], ["N", 0.5078, 0.3326, 0.5661], ["N", 0.6598, 0.6696, 0.5668], ["N", 0.8513, 0.0063, 0.5644], ["N", 0.6694, 0.1645, 0.5661], ["N", 0.8351, 0.5075, 0.5662], ["N", 0.0012, 0.8302, 0.5656], ["N", 0.0041, 0.3374, 0.5637], ["Ga", 0.1725, 0.6703, 0.5243], ["Ga", 0.3327, 0.9976, 0.5243], ["Ga", 0.1644, 0.1674, 0.5238], ["Ga", 0.3345, 0.5003, 0.5258], ["Ga", 0.5002, 0.8338, 0.5251], ["Ga", 0.5028, 0.336, 0.5247], ["Ga", 0.6653, 0.667, 0.5261], ["Ga", 0.8357, 0.0001, 0.5248], ["Ga", 0.6667, 0.1659, 0.5254], ["Ga", 0.8305, 0.5016, 0.5246], ["Ga", 0.9994, 0.8326, 0.5257], ["Ga", 0.0007, 0.3311, 0.5235], ["N", 0.0, 0.5, 0.5117], ["N", 0.1667, 0.8333, 0.5117], ["N", 0.0, 0.0, 0.5117], ["N", 0.1667, 0.3333, 0.5117], ["N", 0.3333, 0.6667, 0.5117], ["N", 0.3333, 0.1667, 0.5117], ["N", 0.5, 0.5, 0.5117], ["N", 0.6667, 0.8333, 0.5117], ["N", 0.5, 0.0, 0.5117], ["N", 0.6667, 0.3333, 0.5117], ["N", 0.8333, 0.6667, 0.5117], ["N", 0.8333, 0.1667, 0.5117], ["Ga", 0.0, 0.5, 0.4713], ["Ga", 0.1667, 0.8333, 0.4713], ["Ga", 0.0, 0.0, 0.4713], ["Ga", 0.1667, 0.3333, 0.4713], ["Ga", 0.3333, 0.6667, 0.4713], ["Ga", 0.3333, 0.1667, 0.4713], ["Ga", 0.5, 0.5, 0.4713], ["Ga", 0.6667, 0.8333, 0.4713], ["Ga", 0.5, 0.0, 0.4713], ["Ga", 0.6667, 0.3333, 0.4713], ["Ga", 0.8333, 0.6667, 0.4713], ["Ga", 0.8333, 0.1667, 0.4713], ["N", 0.1667, 0.6667, 0.4582], ["N", 0.3333, 1.0, 0.4582], ["N", 0.1667, 0.1667, 0.4582], ["N", 0.3333, 0.5, 0.4582], ["N", 0.5, 0.8333, 0.4582], ["N", 0.5, 0.3333, 0.4582], ["N", 0.6667, 0.6667, 0.4582], ["N", 0.8333, 1.0, 0.4582], ["N", 0.6667, 0.1667, 0.4582], ["N", 0.8333, 0.5, 0.4582], ["N", 0.0, 0.8333, 0.4582], ["N", 1.0, 0.3333, 0.4582], ["Ga", 0.1667, 0.6667, 0.4178], ["Ga", 0.3333, 1.0, 0.4178], ["Ga", 0.1667, 0.1667, 0.4178], ["Ga", 0.3333, 0.5, 0.4178], ["Ga", 0.5, 0.8333, 0.4178], ["Ga", 0.5, 0.3333, 0.4178], ["Ga", 0.6667, 0.6667, 0.4178], ["Ga", 0.8333, 1.0, 0.4178], ["Ga", 0.6667, 0.1667, 0.4178], ["Ga", 0.8333, 0.5, 0.4178], ["Ga", 0.0, 0.8333, 0.4178], ["Ga", 1.0, 0.3333, 0.4178], ["N", 0.0, 0.5, 0.4046], ["N", 0.1667, 0.8333, 0.4046], ["N", 0.0, 0.0, 0.4046], ["N", 0.1667, 0.3333, 0.4046], ["N", 0.3333, 0.6667, 0.4046], ["N", 0.3333, 0.1667, 0.4046], ["N", 0.5, 0.5, 0.4046], ["N", 0.6667, 0.8333, 0.4046], ["N", 0.5, 0.0, 0.4046], ["N", 0.6667, 0.3333, 0.4046], ["N", 0.8333, 0.6667, 0.4046], ["N", 0.8333, 0.1667, 0.4046], ["Ga", 0.0, 0.5, 0.3643], ["Ga", 0.1667, 0.8333, 0.3643], ["Ga", 0.0, 0.0, 0.3643], ["Ga", 0.1667, 0.3333, 0.3643], ["Ga", 0.3333, 0.6667, 0.3643], ["Ga", 0.3333, 0.1667, 0.3643], ["Ga", 0.5, 0.5, 0.3643], ["Ga", 0.6667, 0.8333, 0.3643], ["Ga", 0.5, 0.0, 0.3643], ["Ga", 0.6667, 0.3333, 0.3643], ["Ga", 0.8333, 0.6667, 0.3643], ["Ga", 0.8333, 0.1667, 0.3643], ["N", 0.1667, 0.6667, 0.3511], ["N", 0.3333, 1.0, 0.3511], ["N", 0.1667, 0.1667, 0.3511], ["N", 0.3333, 0.5, 0.3511], ["N", 0.5, 0.8333, 0.3511], ["N", 0.5, 0.3333, 0.3511], ["N", 0.6667, 0.6667, 0.3511], ["N", 0.8333, 1.0, 0.3511], ["N", 0.6667, 0.1667, 0.3511], ["N", 0.8333, 0.5, 0.3511], ["N", 0.0, 0.8333, 0.3511], ["N", 1.0, 0.3333, 0.3511], ["H", 0.3333, 1.0, 0.33], ["H", 0.1667, 0.1667, 0.33], ["H", 0.3333, 0.5, 0.33], ["H", 0.5, 0.8333, 0.33], ["H", 0.6667, 0.6667, 0.33], ["H", 0.6667, 0.1667, 0.33], ["H", 0.8333, 0.5, 0.33], ["H", 0.0, 0.8333, 0.33], ["H", 1.0, 0.3333, 0.33], ["Ga", 0.9976, 0.4922, 0.9968], ["Ga", 0.167, 0.8347, 0.9986], ["Ga", 0.9997, 0.0213, 0.9958], ["Ga", 0.1701, 0.3329, 0.0068], ["Ga", 0.3299, 0.6745, 0.9969], ["Ga", 0.3341, 0.1643, 0.0017], ["Ga", 0.4917, 0.4937, 0.0004], ["Ga", 0.6604, 0.8262, 0.997], ["Ga", 0.5041, 0.0035, 0.9958], ["Ga", 0.6643, 0.3453, 0.0009], ["Ga", 0.834, 0.6719, 0.007], ["Ga", 0.8353, 0.1672, 0.0059], ["N", 0.1598, 0.6636, 0.0118], ["N", 0.3367, 0.9964, 0.0128], ["N", 0.168, 0.1663, 0.015], ["N", 0.3305, 0.5075, 0.0135], ["N", 0.5005, 0.8365, 0.0115], ["N", 0.4964, 0.3327, 0.0151], ["N", 0.6612, 0.6619, 0.0135], ["N", 0.8262, 0.9949, 0.0128], ["N", 0.6696, 0.1747, 0.0116], ["N", 0.8374, 0.505, 0.0135], ["N", 0.0002, 0.8454, 0.011], ["N", 0.002, 0.3321, 0.015], ["Ga", 0.1663, 0.6662, 0.0523], ["Ga", 0.3345, 0.9988, 0.053], ["Ga", 0.1668, 0.1651, 0.0547], ["Ga", 0.3345, 0.5033, 0.0541], ["Ga", 0.4999, 0.8341, 0.0521], ["Ga", 0.4992, 0.3333, 0.0544], ["Ga", 0.6643, 0.6663, 0.0541], ["Ga", 0.8325, 0.9971, 0.0536], ["Ga", 0.6646, 0.1665, 0.0535], ["Ga", 0.8345, 0.4993, 0.0541], ["Ga", 0.0029, 0.8373, 0.0532], ["Ga", 0.0004, 0.3347, 0.0553], ["N", 0.0, 0.5, 0.0667], ["N", 0.1667, 0.8333, 0.0667], ["N", 0.0, 0.0, 0.0667], ["N", 0.1667, 0.3333, 0.0667], ["N", 0.3333, 0.6667, 0.0667], ["N", 0.3333, 0.1667, 0.0667], ["N", 0.5, 0.5, 0.0667], ["N", 0.6667, 0.8333, 0.0667], ["N", 0.5, 0.0, 0.0667], ["N", 0.6667, 0.3333, 0.0667], ["N", 0.8333, 0.6667, 0.0667], ["N", 0.8333, 0.1667, 0.0667], ["Ga", 0.0, 0.5, 0.1071], ["Ga", 0.1667, 0.8333, 0.1071], ["Ga", 0.0, 0.0, 0.1071], ["Ga", 0.1667, 0.3333, 0.1071], ["Ga", 0.3333, 0.6667, 0.1071], ["Ga", 0.3333, 0.1667, 0.1071], ["Ga", 0.5, 0.5, 0.1071], ["Ga", 0.6667, 0.8333, 0.1071], ["Ga", 0.5, 0.0, 0.1071], ["Ga", 0.6667, 0.3333, 0.1071], ["Ga", 0.8333, 0.6667, 0.1071], ["Ga", 0.8333, 0.1667, 0.1071], ["N", 0.1667, 0.6667, 0.1203], ["N", 0.3333, 1.0, 0.1203], ["N", 0.1667, 0.1667, 0.1203], ["N", 0.3333, 0.5, 0.1203], ["N", 0.5, 0.8333, 0.1203], ["N", 0.5, 0.3333, 0.1203], ["N", 0.6667, 0.6667, 0.1203], ["N", 0.8333, 1.0, 0.1203], ["N", 0.6667, 0.1667, 0.1203], ["N", 0.8333, 0.5, 0.1203], ["N", 0.0, 0.8333, 0.1203], ["N", 1.0, 0.3333, 0.1203], ["Ga", 0.1667, 0.6667, 0.1606], ["Ga", 0.3333, 1.0, 0.1606], ["Ga", 0.1667, 0.1667, 0.1606], ["Ga", 0.3333, 0.5, 0.1606], ["Ga", 0.5, 0.8333, 0.1606], ["Ga", 0.5, 0.3333, 0.1606], ["Ga", 0.6667, 0.6667, 0.1606], ["Ga", 0.8333, 1.0, 0.1606], ["Ga", 0.6667, 0.1667, 0.1606], ["Ga", 0.8333, 0.5, 0.1606], ["Ga", 0.0, 0.8333, 0.1606], ["Ga", 1.0, 0.3333, 0.1606], ["N", 0.0, 0.5, 0.1738], ["N", 0.1667, 0.8333, 0.1738], ["N", 0.0, 0.0, 0.1738], ["N", 0.1667, 0.3333, 0.1738], ["N", 0.3333, 0.6667, 0.1738], ["N", 0.3333, 0.1667, 0.1738], ["N", 0.5, 0.5, 0.1738], ["N", 0.6667, 0.8333, 0.1738], ["N", 0.5, 0.0, 0.1738], ["N", 0.6667, 0.3333, 0.1738], ["N", 0.8333, 0.6667, 0.1738], ["N", 0.8333, 0.1667, 0.1738], ["Ga", 0.0, 0.5, 0.2142], ["Ga", 0.1667, 0.8333, 0.2142], ["Ga", 0.0, 0.0, 0.2142], ["Ga", 0.1667, 0.3333, 0.2142], ["Ga", 0.3333, 0.6667, 0.2142], ["Ga", 0.3333, 0.1667, 0.2142], ["Ga", 0.5, 0.5, 0.2142], ["Ga", 0.6667, 0.8333, 0.2142], ["Ga", 0.5, 0.0, 0.2142], ["Ga", 0.6667, 0.3333, 0.2142], ["Ga", 0.8333, 0.6667, 0.2142], ["Ga", 0.8333, 0.1667, 0.2142], ["N", 0.1667, 0.6667, 0.2274], ["N", 0.3333, 1.0, 0.2274], ["N", 0.1667, 0.1667, 0.2274], ["N", 0.3333, 0.5, 0.2274], ["N", 0.5, 0.8333, 0.2274], ["N", 0.5, 0.3333, 0.2274], ["N", 0.6667, 0.6667, 0.2274], ["N", 0.8333, 1.0, 0.2274], ["N", 0.6667, 0.1667, 0.2274], ["N", 0.8333, 0.5, 0.2274], ["N", 0.0, 0.8333, 0.2274], ["N", 1.0, 0.3333, 0.2274], ["H", 0.3333, 1.0, 0.2484], ["H", 0.1667, 0.1667, 0.2484], ["H", 0.3333, 0.5, 0.2484], ["H", 0.5, 0.8333, 0.2484], ["H", 0.6667, 0.6667, 0.2484], ["H", 0.6667, 0.1667, 0.2484], ["H", 0.8333, 0.5, 0.2484], ["H", 0.0, 0.8333, 0.2484], ["H", 1.0, 0.3333, 0.2484], ["O", 0.5982, 0.596, 0.8464], ["O", 0.3486, 0.6949, 0.7874], ["O", 0.8794, 0.2124, 0.6144], ["Y", 0.0088, 0.6419, 0.9348], ["Y", 0.681, 0.491, 0.6422], ["O", 0.9189, 0.9395, 0.6703], ["O", 0.5445, 0.035, 0.9583], ["Y", 0.6453, 0.7806, 0.6399], ["N", 0.6877, 0.4567, 0.7295], ["O", 0.9107, 0.4705, 0.9023], ["O", 0.6129, 0.2541, 0.9092], ["O", 0.0182, 0.7452, 0.7297], ["Y", 0.4925, 0.3914, 0.7038], ["O", 0.5208, 0.8018, 0.9083], ["O", 0.6553, 0.7847, 0.9608], ["O", 0.862, 0.2494, 0.6684], ["O", 0.145, 0.7636, 0.6164], ["N", 0.4187, 0.6788, 0.6193], ["O", 0.0038, 0.1586, 0.7195], ["Y", 0.1593, 0.8845, 0.7622], ["O", 0.1558, 0.8319, 0.9607], ["Y", 0.8405, 0.4199, 0.8198], ["Y", 0.3854, 0.8743, 0.9244], ["O", 0.7219, 0.9164, 0.7968], ["O", 0.6012, 0.605, 0.671], ["Y", 0.7902, 0.3716, 0.699], ["Sr", 0.3464, 0.1486, 0.6399], ["O", 0.2939, 0.1235, 0.9086], ["O", 0.7201, 0.5081, 0.7991], ["Sr", 0.0948, 0.8886, 0.8732], ["Y", 0.9172, 0.286, 0.759], ["Y", 0.8634, 0.5833, 0.7622], ["Y", 0.2004, 0.5169, 0.8144], ["O", 0.1143, 0.0335, 0.7489], ["Y", 0.3758, 0.4664, 0.8749], ["Y", 0.0612, 0.3138, 0.9376], ["Y", 0.133, 0.0607, 0.7008], ["O", 0.292, 0.3961, 0.8064], ["Sr", 0.7905, 0.9305, 0.924], ["O", 0.8931, 0.5774, 0.6702], ["O", 0.3362, 0.6962, 0.9592], ["Y", 0.4586, 0.1693, 0.8753], ["Y", 0.5776, 0.2326, 0.7618], ["O", 0.3816, 0.2946, 0.8547], ["Y", 0.5359, 0.8708, 0.7685], ["O", 0.1984, 0.583, 0.6641], ["Y", 0.0092, 0.1424, 0.6392], ["Y", 0.6799, 0.1193, 0.6364], ["O", 0.0076, 0.4659, 0.7193], ["Y", 0.1283, 0.3671, 0.7018], ["O", 0.3228, 0.1484, 0.9649], ["O", 0.669, 0.3145, 0.8523], ["O", 0.9382, 0.9348, 0.8439], ["Sr", 0.7316, 0.5296, 0.8825], ["Y", 0.4777, 0.7227, 0.7027], ["O", 0.4641, 0.0177, 0.6175], ["O", 0.2881, 0.5965, 0.8544], ["Y", 0.4606, 0.6216, 0.9371], ["Y", 0.1407, 0.0063, 0.9403], ["Sr", 0.7797, 0.0411, 0.7], ["O", 0.3574, 0.4904, 0.6963], ["O", 0.7224, 0.1961, 0.7288], ["Y", 0.4649, 0.3108, 0.937], ["N", 0.0157, 0.1017, 0.96], ["O", 0.1901, 0.3986, 0.7468], ["O", 0.5233, 0.4946, 0.9082], ["O", 0.2402, 0.4415, 0.9116], ["Y", 0.3414, 0.8075, 0.6415], ["N", 0.0125, 0.5037, 0.7823], ["Y", 0.0849, 0.5723, 0.873], ["O", 0.4715, 0.4259, 0.6194], ["Y", 0.0142, 0.8317, 0.641], ["N", 0.9651, 0.4298, 0.9603], ["O", 0.397, 0.9546, 0.8784], ["N", 0.2037, 0.9128, 0.6741], ["O", 0.7058, 0.333, 0.6178], ["Y", 0.7304, 0.2462, 0.9442], ["Sr", 0.8005, 0.7124, 0.7034], ["Y", 0.3315, 0.4816, 0.6456], ["O", 0.9771, 0.3636, 0.8465], ["O", 0.1867, 0.2392, 0.669], ["Sr", 0.9882, 0.4555, 0.6345], ["O", 0.8579, 0.1846, 0.9178], ["Sr", 0.4367, 0.0201, 0.7061], ["O", 0.9892, 0.1596, 0.7843], ["Y", 0.4953, 0.4072, 0.8174], ["O", 0.6522, 0.3691, 0.9638], ["N", 0.9511, 0.6405, 0.8483], ["Y", 0.2002, 0.5939, 0.7529], ["Y", 0.8292, 0.7263, 0.8236], ["O", 0.1736, 0.7303, 0.9062], ["O", 0.9604, 0.8176, 0.9178], ["N", 0.6656, 0.835, 0.7342], ["Y", 0.2195, 0.2489, 0.7702], ["O", 0.4394, 0.0041, 0.7597], ["N", 0.097, 0.0327, 0.6161], ["Y", 0.7986, 0.2505, 0.8783], ["O", 0.4364, 0.4549, 0.9648], ["O", 0.7043, 0.9488, 0.6121], ["Sr", 0.5133, 0.8381, 0.8588], ["O", 0.7462, 0.2464, 0.7875], ["Y", 0.8741, 0.0708, 0.8262], ["Y", 0.8784, 0.9407, 0.7636], ["O", 0.5791, 0.3004, 0.6732], ["N", 0.7986, 0.6959, 0.62], ["O", 0.417, 0.2581, 0.7824], ["N", 0.3153, 0.7585, 0.7217], ["O", 0.7349, 0.0558, 0.8583], ["N", 0.556, 0.8978, 0.6682], ["Y", 0.1193, 0.6943, 0.6952], ["O", 0.3491, 0.1842, 0.7165], ["O", 0.158, 0.3564, 0.6175], ["N", 0.9446, 0.7971, 0.7822]]}, "structure_after_r2scan": {"lattice_angstrom": [[9.567, 5.524, 0.0], [-9.567, 5.524, 0.0], [0.0, 0.0, 48.506]], "sites_fractional": [["Ga", 0.0047, 0.5058, 0.5686], ["Ga", 0.163, 0.824, 0.5804], ["Ga", 0.0171, 0.0026, 0.5806], ["Ga", 0.1686, 0.3394, 0.5796], ["Ga", 0.3545, 0.6676, 0.5821], ["Ga", 0.3305, 0.1664, 0.5719], ["Ga", 0.4982, 0.4939, 0.5825], ["Ga", 0.6731, 0.8491, 0.5785], ["Ga", 0.4953, 0.0001, 0.5796], ["Ga", 0.6754, 0.3316, 0.5803], ["Ga", 0.8282, 0.6768, 0.5825], ["Ga", 0.8403, 0.1648, 0.5781], ["N", 0.1801, 0.6675, 0.5654], ["N", 0.3273, 0.9958, 0.5654], ["N", 0.17, 0.1762, 0.5639], ["N", 0.338, 0.4977, 0.566], ["N", 0.5023, 0.8401, 0.5651], ["N", 0.5067, 0.3317, 0.5662], ["N", 0.659, 0.6682, 0.5668], ["N", 0.8491, 0.004, 0.5647], ["N", 0.6686, 0.1633, 0.5661], ["N", 0.8344, 0.5059, 0.5661], ["N", 0.0014, 0.8295, 0.5657], ["N", 0.003, 0.3363, 0.5639], ["Ga", 0.1724, 0.6702, 0.5247], ["Ga", 0.3326, 0.9977, 0.5247], ["Ga", 0.1647, 0.1675, 0.5242], ["Ga", 0.3345, 0.5001, 0.526], ["Ga", 0.5002, 0.8339, 0.5254], ["Ga", 0.5024, 0.3356, 0.5251], ["Ga", 0.665, 0.6669, 0.5264], ["Ga", 0.8356, 0.9998, 0.5252], ["Ga", 0.6665, 0.1657, 0.5257], ["Ga", 0.8305, 0.5016, 0.5249], ["Ga", 0.9994, 0.8325, 0.5259], ["Ga", 0.0006, 0.3312, 0.5239], ["N", 0.0, 0.5, 0.5117], ["N", 0.1667, 0.8333, 0.5117], ["N", 0.0, 0.0, 0.5117], ["N", 0.1667, 0.3333, 0.5117], ["N", 0.3333, 0.6667, 0.5117], ["N", 0.3333, 0.1667, 0.5117], ["N", 0.5, 0.5, 0.5117], ["N", 0.6667, 0.8333, 0.5117], ["N", 0.5, 0.0, 0.5117], ["N", 0.6667, 0.3333, 0.5117], ["N", 0.8333, 0.6667, 0.5117], ["N", 0.8333, 0.1667, 0.5117], ["Ga", 0.0, 0.5, 0.4713], ["Ga", 0.1667, 0.8333, 0.4713], ["Ga", 0.0, 0.0, 0.4713], ["Ga", 0.1667, 0.3333, 0.4713], ["Ga", 0.3333, 0.6667, 0.4713], ["Ga", 0.3333, 0.1667, 0.4713], ["Ga", 0.5, 0.5, 0.4713], ["Ga", 0.6667, 0.8333, 0.4713], ["Ga", 0.5, 0.0, 0.4713], ["Ga", 0.6667, 0.3333, 0.4713], ["Ga", 0.8333, 0.6667, 0.4713], ["Ga", 0.8333, 0.1667, 0.4713], ["N", 0.1667, 0.6667, 0.4582], ["N", 0.3333, 1.0, 0.4582], ["N", 0.1667, 0.1667, 0.4582], ["N", 0.3333, 0.5, 0.4582], ["N", 0.5, 0.8333, 0.4582], ["N", 0.5, 0.3333, 0.4582], ["N", 0.6667, 0.6667, 0.4582], ["N", 0.8333, 1.0, 0.4582], ["N", 0.6667, 0.1667, 0.4582], ["N", 0.8333, 0.5, 0.4582], ["N", 0.0, 0.8333, 0.4582], ["N", 1.0, 0.3333, 0.4582], ["Ga", 0.1667, 0.6667, 0.4178], ["Ga", 0.3333, 1.0, 0.4178], ["Ga", 0.1667, 0.1667, 0.4178], ["Ga", 0.3333, 0.5, 0.4178], ["Ga", 0.5, 0.8333, 0.4178], ["Ga", 0.5, 0.3333, 0.4178], ["Ga", 0.6667, 0.6667, 0.4178], ["Ga", 0.8333, 1.0, 0.4178], ["Ga", 0.6667, 0.1667, 0.4178], ["Ga", 0.8333, 0.5, 0.4178], ["Ga", 0.0, 0.8333, 0.4178], ["Ga", 1.0, 0.3333, 0.4178], ["N", 0.0, 0.5, 0.4046], ["N", 0.1667, 0.8333, 0.4046], ["N", 0.0, 0.0, 0.4046], ["N", 0.1667, 0.3333, 0.4046], ["N", 0.3333, 0.6667, 0.4046], ["N", 0.3333, 0.1667, 0.4046], ["N", 0.5, 0.5, 0.4046], ["N", 0.6667, 0.8333, 0.4046], ["N", 0.5, 0.0, 0.4046], ["N", 0.6667, 0.3333, 0.4046], ["N", 0.8333, 0.6667, 0.4046], ["N", 0.8333, 0.1667, 0.4046], ["Ga", 0.0, 0.5, 0.3643], ["Ga", 0.1667, 0.8333, 0.3643], ["Ga", 0.0, 0.0, 0.3643], ["Ga", 0.1667, 0.3333, 0.3643], ["Ga", 0.3333, 0.6667, 0.3643], ["Ga", 0.3333, 0.1667, 0.3643], ["Ga", 0.5, 0.5, 0.3643], ["Ga", 0.6667, 0.8333, 0.3643], ["Ga", 0.5, 0.0, 0.3643], ["Ga", 0.6667, 0.3333, 0.3643], ["Ga", 0.8333, 0.6667, 0.3643], ["Ga", 0.8333, 0.1667, 0.3643], ["N", 0.1667, 0.6667, 0.3511], ["N", 0.3333, 1.0, 0.3511], ["N", 0.1667, 0.1667, 0.3511], ["N", 0.3333, 0.5, 0.3511], ["N", 0.5, 0.8333, 0.3511], ["N", 0.5, 0.3333, 0.3511], ["N", 0.6667, 0.6667, 0.3511], ["N", 0.8333, 1.0, 0.3511], ["N", 0.6667, 0.1667, 0.3511], ["N", 0.8333, 0.5, 0.3511], ["N", 0.0, 0.8333, 0.3511], ["N", 1.0, 0.3333, 0.3511], ["H", 0.3333, 1.0, 0.33], ["H", 0.1667, 0.1667, 0.33], ["H", 0.3333, 0.5, 0.33], ["H", 0.5, 0.8333, 0.33], ["H", 0.6667, 0.6667, 0.33], ["H", 0.6667, 0.1667, 0.33], ["H", 0.8333, 0.5, 0.33], ["H", 0.0, 0.8333, 0.33], ["H", 1.0, 0.3333, 0.33], ["Ga", 0.9957, 0.4897, 0.9972], ["Ga", 0.1664, 0.8327, 0.9978], ["Ga", 0.0017, 0.0239, 0.9997], ["Ga", 0.1557, 0.3109, 0.9985], ["Ga", 0.3254, 0.6665, 0.9971], ["Ga", 0.3326, 0.1615, 0.0024], ["Ga", 0.4857, 0.4899, 0.0005], ["Ga", 0.6582, 0.8245, 0.9955], ["Ga", 0.5005, 0.9982, 0.9961], ["Ga", 0.6629, 0.3435, 0.0006], ["Ga", 0.8301, 0.6695, 0.0068], ["Ga", 0.8389, 0.1683, 0.0042], ["N", 0.1584, 0.6635, 0.0118], ["N", 0.3349, 0.9931, 0.0128], ["N", 0.1713, 0.1644, 0.0167], ["N", 0.3195, 0.4954, 0.0119], ["N", 0.4979, 0.8316, 0.0113], ["N", 0.4958, 0.3313, 0.015], ["N", 0.6579, 0.6608, 0.0128], ["N", 0.8227, 0.9925, 0.0127], ["N", 0.6687, 0.1715, 0.0108], ["N", 0.8347, 0.5036, 0.0136], ["N", 0.9985, 0.8433, 0.0106], ["N", 0.0023, 0.3315, 0.0148], ["Ga", 0.166, 0.666, 0.0522], ["Ga", 0.3341, 0.9985, 0.0529], ["Ga", 0.1678, 0.1677, 0.0551], ["Ga", 0.3296, 0.4992, 0.0523], ["Ga", 0.4994, 0.833, 0.0518], ["Ga", 0.499, 0.3333, 0.0542], ["Ga", 0.6631, 0.6661, 0.0536], ["Ga", 0.8312, 0.9973, 0.0534], ["Ga", 0.6654, 0.1664, 0.0529], ["Ga", 0.8344, 0.499, 0.054], ["Ga", 0.0028, 0.8372, 0.0531], ["Ga", 0.0021, 0.3345, 0.0542], ["N", 0.0, 0.5, 0.0667], ["N", 0.1667, 0.8333, 0.0667], ["N", 0.0, 0.0, 0.0667], ["N", 0.1667, 0.3333, 0.0667], ["N", 0.3333, 0.6667, 0.0667], ["N", 0.3333, 0.1667, 0.0667], ["N", 0.5, 0.5, 0.0667], ["N", 0.6667, 0.8333, 0.0667], ["N", 0.5, 0.0, 0.0667], ["N", 0.6667, 0.3333, 0.0667], ["N", 0.8333, 0.6667, 0.0667], ["N", 0.8333, 0.1667, 0.0667], ["Ga", 0.0, 0.5, 0.1071], ["Ga", 0.1667, 0.8333, 0.1071], ["Ga", 0.0, 0.0, 0.1071], ["Ga", 0.1667, 0.3333, 0.1071], ["Ga", 0.3333, 0.6667, 0.1071], ["Ga", 0.3333, 0.1667, 0.1071], ["Ga", 0.5, 0.5, 0.1071], ["Ga", 0.6667, 0.8333, 0.1071], ["Ga", 0.5, 0.0, 0.1071], ["Ga", 0.6667, 0.3333, 0.1071], ["Ga", 0.8333, 0.6667, 0.1071], ["Ga", 0.8333, 0.1667, 0.1071], ["N", 0.1667, 0.6667, 0.1203], ["N", 0.3333, 1.0, 0.1203], ["N", 0.1667, 0.1667, 0.1203], ["N", 0.3333, 0.5, 0.1203], ["N", 0.5, 0.8333, 0.1203], ["N", 0.5, 0.3333, 0.1203], ["N", 0.6667, 0.6667, 0.1203], ["N", 0.8333, 1.0, 0.1203], ["N", 0.6667, 0.1667, 0.1203], ["N", 0.8333, 0.5, 0.1203], ["N", 0.0, 0.8333, 0.1203], ["N", 1.0, 0.3333, 0.1203], ["Ga", 0.1667, 0.6667, 0.1606], ["Ga", 0.3333, 1.0, 0.1606], ["Ga", 0.1667, 0.1667, 0.1606], ["Ga", 0.3333, 0.5, 0.1606], ["Ga", 0.5, 0.8333, 0.1606], ["Ga", 0.5, 0.3333, 0.1606], ["Ga", 0.6667, 0.6667, 0.1606], ["Ga", 0.8333, 1.0, 0.1606], ["Ga", 0.6667, 0.1667, 0.1606], ["Ga", 0.8333, 0.5, 0.1606], ["Ga", 0.0, 0.8333, 0.1606], ["Ga", 1.0, 0.3333, 0.1606], ["N", 0.0, 0.5, 0.1738], ["N", 0.1667, 0.8333, 0.1738], ["N", 0.0, 0.0, 0.1738], ["N", 0.1667, 0.3333, 0.1738], ["N", 0.3333, 0.6667, 0.1738], ["N", 0.3333, 0.1667, 0.1738], ["N", 0.5, 0.5, 0.1738], ["N", 0.6667, 0.8333, 0.1738], ["N", 0.5, 0.0, 0.1738], ["N", 0.6667, 0.3333, 0.1738], ["N", 0.8333, 0.6667, 0.1738], ["N", 0.8333, 0.1667, 0.1738], ["Ga", 0.0, 0.5, 0.2142], ["Ga", 0.1667, 0.8333, 0.2142], ["Ga", 0.0, 0.0, 0.2142], ["Ga", 0.1667, 0.3333, 0.2142], ["Ga", 0.3333, 0.6667, 0.2142], ["Ga", 0.3333, 0.1667, 0.2142], ["Ga", 0.5, 0.5, 0.2142], ["Ga", 0.6667, 0.8333, 0.2142], ["Ga", 0.5, 0.0, 0.2142], ["Ga", 0.6667, 0.3333, 0.2142], ["Ga", 0.8333, 0.6667, 0.2142], ["Ga", 0.8333, 0.1667, 0.2142], ["N", 0.1667, 0.6667, 0.2274], ["N", 0.3333, 1.0, 0.2274], ["N", 0.1667, 0.1667, 0.2274], ["N", 0.3333, 0.5, 0.2274], ["N", 0.5, 0.8333, 0.2274], ["N", 0.5, 0.3333, 0.2274], ["N", 0.6667, 0.6667, 0.2274], ["N", 0.8333, 1.0, 0.2274], ["N", 0.6667, 0.1667, 0.2274], ["N", 0.8333, 0.5, 0.2274], ["N", 0.0, 0.8333, 0.2274], ["N", 1.0, 0.3333, 0.2274], ["H", 0.3333, 1.0, 0.2484], ["H", 0.1667, 0.1667, 0.2484], ["H", 0.3333, 0.5, 0.2484], ["H", 0.5, 0.8333, 0.2484], ["H", 0.6667, 0.6667, 0.2484], ["H", 0.6667, 0.1667, 0.2484], ["H", 0.8333, 0.5, 0.2484], ["H", 0.0, 0.8333, 0.2484], ["H", 1.0, 0.3333, 0.2484], ["O", 0.5788, 0.5807, 0.8471], ["O", 0.3231, 0.6936, 0.7877], ["O", 0.8768, 0.2068, 0.6147], ["Y", 0.9875, 0.6352, 0.935], ["Y", 0.6794, 0.4898, 0.643], ["O", 0.8995, 0.9326, 0.6679], ["O", 0.5276, 0.0243, 0.9582], ["Y", 0.6588, 0.7872, 0.6421], ["N", 0.6862, 0.4618, 0.7292], ["O", 0.8917, 0.453, 0.9035], ["O", 0.5925, 0.2369, 0.9098], ["O", 0.0464, 0.7175, 0.7382], ["Y", 0.4891, 0.389, 0.7042], ["O", 0.495, 0.7895, 0.9069], ["O", 0.6544, 0.7927, 0.9585], ["O", 0.8478, 0.2444, 0.6686], ["O", 0.1497, 0.7709, 0.6171], ["N", 0.414, 0.6747, 0.6193], ["O", 0.0041, 0.1628, 0.7196], ["Y", 0.1471, 0.8851, 0.7678], ["O", 0.1513, 0.8323, 0.9596], ["Y", 0.818, 0.398, 0.8201], ["Y", 0.3582, 0.8567, 0.9265], ["O", 0.7007, 0.9092, 0.7985], ["O", 0.6074, 0.6078, 0.6723], ["Y", 0.7803, 0.3647, 0.6997], ["Sr", 0.346, 0.1479, 0.6414], ["O", 0.2755, 0.1167, 0.91], ["O", 0.7001, 0.4913, 0.8006], ["Sr", 0.0811, 0.8751, 0.8743], ["Y", 0.9019, 0.2774, 0.7601], ["Y", 0.8504, 0.5737, 0.7646], ["Y", 0.1841, 0.5065, 0.8127], ["O", 0.0928, 0.0179, 0.7488], ["Y", 0.3659, 0.4657, 0.8746], ["Y", 0.0492, 0.3266, 0.9368], ["Y", 0.1342, 0.0657, 0.7028], ["O", 0.2836, 0.3918, 0.8052], ["Sr", 0.7572, 0.9149, 0.9147], ["O", 0.8885, 0.5752, 0.6711], ["O", 0.3283, 0.6916, 0.9594], ["Y", 0.4343, 0.1579, 0.8761], ["Y", 0.5553, 0.2172, 0.762], ["O", 0.3621, 0.2863, 0.8556], ["Y", 0.5189, 0.86, 0.7693], ["O", 0.1912, 0.5755, 0.664], ["Y", 0.0077, 0.1391, 0.6397], ["Y", 0.676, 0.1127, 0.637], ["O", 0.9941, 0.4542, 0.7188], ["Y", 0.1298, 0.3726, 0.7034], ["O", 0.3136, 0.1447, 0.9656], ["O", 0.6447, 0.292, 0.8531], ["O", 0.9181, 0.9206, 0.8452], ["Sr", 0.7099, 0.507, 0.8822], ["Y", 0.4808, 0.7161, 0.7032], ["O", 0.462, 0.0148, 0.6175], ["O", 0.2652, 0.5826, 0.8536], ["Y", 0.4514, 0.6164, 0.9367], ["Y", 0.128, 0.0108, 0.9418], ["Sr", 0.7753, 0.0405, 0.7009], ["O", 0.3566, 0.4849, 0.6957], ["O", 0.7028, 0.1867, 0.7289], ["Y", 0.4556, 0.3064, 0.9375], ["N", 0.0439, 0.1635, 0.9684], ["O", 0.1787, 0.4041, 0.7487], ["O", 0.5115, 0.4874, 0.9081], ["O", 0.2349, 0.4466, 0.9119], ["Y", 0.3444, 0.803, 0.6419], ["N", 0.9893, 0.4833, 0.7841], ["Y", 0.0634, 0.5545, 0.8732], ["O", 0.4706, 0.4252, 0.6196], ["Y", 0.0111, 0.8298, 0.6418], ["N", 0.9578, 0.4371, 0.9603], ["O", 0.3593, 0.941, 0.8763], ["N", 0.1866, 0.9076, 0.6775], ["O", 0.7049, 0.3329, 0.6179], ["Y", 0.7125, 0.2316, 0.9447], ["Sr", 0.8003, 0.7082, 0.7052], ["Y", 0.3272, 0.4785, 0.6457], ["O", 0.9477, 0.3382, 0.8481], ["O", 0.1852, 0.2356, 0.6692], ["Sr", 0.9793, 0.4467, 0.6356], ["O", 0.8434, 0.1712, 0.9191], ["Sr", 0.4247, 0.0041, 0.7082], ["O", 0.9746, 0.1518, 0.7857], ["Y", 0.475, 0.3909, 0.8176], ["O", 0.6452, 0.3638, 0.9636], ["N", 0.931, 0.625, 0.8497], ["Y", 0.1751, 0.5994, 0.7525], ["Y", 0.8095, 0.7105, 0.8253], ["O", 0.1509, 0.714, 0.9066], ["O", 0.9517, 0.8269, 0.9192], ["N", 0.6622, 0.8327, 0.7354], ["Y", 0.2013, 0.2424, 0.7698], ["O", 0.4181, 0.9889, 0.7607], ["N", 0.0968, 0.0319, 0.6164], ["Y", 0.7754, 0.2325, 0.8794], ["O", 0.4376, 0.4561, 0.9645], ["O", 0.6984, 0.9424, 0.6123], ["Sr", 0.4781, 0.8286, 0.8575], ["O", 0.7218, 0.228, 0.7877], ["Y", 0.8538, 0.0575, 0.8284], ["Y", 0.8591, 0.9309, 0.7658], ["O", 0.569, 0.2982, 0.673], ["N", 0.7993, 0.693, 0.62], ["O", 0.3897, 0.2326, 0.7838], ["N", 0.3157, 0.7431, 0.7197], ["O", 0.7162, 0.0297, 0.8628], ["N", 0.5565, 0.8974, 0.6681], ["Y", 0.1148, 0.6866, 0.6955], ["O", 0.3471, 0.1844, 0.7195], ["O", 0.1558, 0.3533, 0.6175], ["N", 0.9238, 0.7864, 0.7837]]}, "definitions": "The barrier for holes is the channel's valence edge less the insulator's, and that for electrons is the insulator's conduction edge less the channel's. By our own rule, the glass's valence edge passes over one filled level for every 20 anions, which in oxides usually puts it 0.2 to 0.7 eV under the highest, and with nitrogen can put it further. Its conduction edge passes over up to as many empty levels that are spread over fewer than ten atoms.", "run_times": ["r²SCAN and HSE06 on the channel's crystal (4 atoms): 11 s on 16 vCPUs (Intel Xeon).", "melt, quench and vibrations of the glass with PET-MAD, 6 runs (100 atoms): 846 to 2,064 s each on 4 vCPUs (AMD EPYC, Intel Xeon).", "r²SCAN relaxation of the glass in the DFT code, 6 runs (100 atoms): 187 to 1,008 s each on 16 vCPUs (Intel Xeon).", "levels of the glass in the DFT code, once with HSE06 and twice with dielectric-dependent PBE0, 6 runs (100 atoms): 358 to 815 s each on 16 vCPUs (Intel Xeon).", "melt and quench of the insulator on the channel with PET-MAD, 10 runs (281 atoms): 1,152 to 2,495 s each on 16 vCPUs (AMD EPYC, Intel Xeon).", "r²SCAN relaxation of the stack in the DFT code, 10 runs (371 atoms): 714 to 1,581 s each on 16 vCPUs (Intel Xeon)."]}